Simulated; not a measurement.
{"subject": "Segregation of F as an interstitial to the (110) twin boundary of NiSi (MnP type)", "series": ["Guests as interstitials at the (110) twin boundary of NiSi (MnP type), in which the guest changes", "F as an interstitial at the grain boundaries of NiSi (MnP type), in which the boundary changes"], "method": "Plane-wave PAW r²SCAN, at a cutoff of 570 eV, with no spin–orbit coupling, zero-point energy or entropy. The periodic cell has 144 sites and one guest for every 0.68 nm² of the boundary, 8.3 Å from its images. Its size is fixed, and its second boundary, whose atoms are held, is 12.5 Å away. The learned potential PET-MAD proposed forms at the boundary from 66 starts. r²SCAN relaxed 6 of those forms, mostly the likeliest to be lowest. The perfect crystal, in a cell of 96 sites, was searched likewise. The potential also started the guest on the host's sites, with that atom pushed into a hole or onto the face, and in further holes. Forms that DFT found lower from those are included. Throughout, the perfect crystal included, the guest is an added atom. It may prefer another sort of site, which isn't compared here. A guest beside a vacancy wasn't tried, and a large one may lie lower there. Relaxations ran to 0.015 eV/Å, looser than the program's default, on 6 k-points with a Gaussian smearing of 0.25 eV. Each energy is a single point on 36 k-points, at a smearing of 0.15 eV, with a search for lower electronic states, extrapolated to no smearing. In those the program solves a few k-points and interpolates to the rest, which isn't its default, and the search's trials take a coarser mesh. The other cells' meshes are about as dense. The other methods are such single points on r²SCAN's lowest structures, scaled to their own volume of NiSi: PBEsol (510 eV, lengths × 0.9978) and RPBE (510 eV, lengths × 1.0162). Neighbours are an element's atoms up to 1.25 times as far as its nearest. A segregation energy is a form's energy less that of the guest's lowest form in the perfect crystal, so a negative one means that the boundary binds it. Whether the guest would dissolve or precipitate isn't tested.", "known_errors": "In our tests on 6 cases in conducting compounds, twice the area moved the lowest segregation energy by 0.03 eV on average (3% of the mean size, and at most 0.05 eV), and the change in the work of separation by 0.02 eV on average (2% of the mean size, and at most 0.03 eV). Harder searches on other potentials found a form over 0.05 eV lower, in the bulk or at the boundary, in 1 of 20 random cases, and on the faces in 1 of 20. The wider cells were of NiAl, RuAl and TiN, the searches were in those, ZrN and TaN, and neither had a silicide or an antisite. An added guest in a conducting compound has many forms. ", "lab_check": "Too few measurements could be compared to pass or fail our segregation energies in conducting compounds. Against the only one, a loosely measured free energy in NiAl, r²SCAN bound the guest too strongly, by 438% of the measured size.", "clean_boundary": {"method": "r²SCAN", "crystal": "MnP type", "disorientation_deg": 66.63, "energy_J_m2": 0.647, "excess_volume_A": -0.05, "work_of_separation_J_m2": 3.24, "roomiest_hole_radius_A": 1.94, "roomiest_hole_radius_in_the_bulk_A": 1.93, "repeat_in_coincidence_cells": 1, "found_by": "A search of 999 trials on interatomic potentials, ranked by the learned PET-MAD, varied the grains' slide, the boundary's number of atoms and its repeat, at the crystal's composition. r²SCAN relaxed the lowest candidates, and this is the lowest of those that ended soundly, or the simplest that ties with it."}, "in_the_perfect_crystal": [{"form": "interstitial", "r²SCAN": {"nearest_site_of_the_clean_cell_A": 0.79, "guest_to_neighbours_A": {"Si": [1.63], "Ni": [1.98, 2.13]}, "guest_Voronoi_volume_A3": 11.4, "largest_move_of_the_host_A": 0.86, "guest_Bader_charge_e": -0.93}}, {"form": "interstitial", "r²SCAN": {"nearest_site_of_the_clean_cell_A": 1.02, "guest_to_neighbours_A": {"Si": [1.67], "Ni": [2.0, 2.15, 2.15]}, "guest_Voronoi_volume_A3": 11.0, "largest_move_of_the_host_A": 0.65, "guest_Bader_charge_e": -0.93, "above_the_lowest_eV": 0.11}}], "at_the_boundary": [{"form": "near a site of Ni, whose atom it has pushed into a hole, 1.6 Å from the plane", "such_places_per_nm2": 5.88, "r²SCAN": {"site_without_the_guest": {"neighbours": "6 Si at a mean 2.39 Å and 5 Ni at a mean 2.69 Å", "Voronoi_volume_A3": 11.8}, "guest_to_the_pushed_atom_A": 2.81, "guest_off_that_site_A": 1.16, "guest_to_neighbours_A": {"Si": [1.73, 1.96]}, "guest_Voronoi_volume_A3": 12.9, "largest_move_of_the_host_but_for_the_pushed_atom_A": 0.4, "guest_Bader_charge_e": -0.98, "segregation_energy_eV": -0.85}}, {"form": "interstitial, 1.4 Å from the plane", "such_places_per_nm2": 5.88, "r²SCAN": {"nearest_site_of_the_clean_cell_A": 0.96, "guest_to_neighbours_A": {"Si": [1.66], "Ni": [1.94, 2.14]}, "guest_Voronoi_volume_A3": 11.5, "largest_move_of_the_host_A": 0.71, "guest_Bader_charge_e": -0.92, "segregation_energy_eV": -0.74}}, {"form": "interstitial, 1.6 Å from the plane", "such_places_per_nm2": 5.88, "r²SCAN": {"nearest_site_of_the_clean_cell_A": 1.29, "guest_to_neighbours_A": {"Si": [1.69], "Ni": [1.93, 2.12]}, "guest_Voronoi_volume_A3": 10.9, "largest_move_of_the_host_A": 0.66, "guest_Bader_charge_e": -0.92, "segregation_energy_eV": -0.63}}, {"form": "interstitial, 2.7 Å from the plane", "such_places_per_nm2": 5.88, "r²SCAN": {"nearest_site_of_the_clean_cell_A": 0.8, "guest_to_neighbours_A": {"Si": [1.65], "Ni": [2.02, 2.09]}, "guest_Voronoi_volume_A3": 11.6, "largest_move_of_the_host_A": 0.88, "guest_Bader_charge_e": -0.92, "segregation_energy_eV": -0.51}}, {"form": "interstitial, 1.7 Å from the plane", "such_places_per_nm2": 5.88, "r²SCAN": {"nearest_site_of_the_clean_cell_A": 0.99, "guest_to_neighbours_A": {"Si": [1.65], "Ni": [1.95, 2.39]}, "guest_Voronoi_volume_A3": 12.1, "largest_move_of_the_host_A": 1.07, "guest_Bader_charge_e": -0.93, "segregation_energy_eV": -0.48}}], "lowest_form": {"segregation_energy_eV": {"r²SCAN": -0.85, "PBEsol": -0.92, "RPBE": -0.85}, "agreement": "The methods agree on the sign. In r²SCAN, PBEsol and RPBE the boundary binds the guest. They span 0.07 eV, or 8% of the largest."}, "cohesion": {"method": "The cell is parted at a cut whose work is within 3% of the least that was found for the clean boundary, by 13 Å of vacuum, with a dipole correction, and relaxed. The change in the work of separation is the guest's energy on the faces less that in its lowest form at the boundary (Rice and Wang's measure), so a positive one strengthens it and a negative one embrittles it. This is ideal brittle parting, with no plasticity, and it matters only as far as the guest gathers there. r²SCAN relaxed 5 of the potential's forms on the faces.", "lab_check": "Too few measurements could be compared to pass or fail our changes to cohesion in conducting compounds. r²SCAN had the right sign for 0 of 2 guests that mechanical tests find to strengthen NiAl's boundaries, or for 2 of 2 with the guest left where the cut finds it. No other compound was checked.", "doubts": ["Some of these results are doubtful; see the notes after them."], "with_the_guest_in_its_lowest_form_on_or_just_under_either_face": {"form": "added, 1.0 Å beyond the outermost plane of a face that ends in Ni and Si, with an atom of Ni pushed out of its site", "r²SCAN": {"site_without_the_guest": {"neighbours": "4 Si at a mean 2.18 Å and 3 Ni at a mean 2.75 Å"}, "guest_to_the_pushed_atom_A": 3.25, "guest_off_that_site_A": 1.68, "guest_to_neighbours_A": {"Si": [1.61]}, "largest_move_of_the_host_but_for_the_pushed_atom_A": 1.47, "guest_Bader_charge_e": -0.89, "change_in_work_function_eV": 0.31, "segregation_energy_eV": -5.03}, "change_in_work_of_separation_eV_per_guest": {"r²SCAN": -4.17, "PBEsol": -4.29, "RPBE": -3.96}, "at_this_coverage": {"r²SCAN": {"J_m2": -0.98, "percent_of_the_clean_work": -30.3}}, "agreement": "The methods agree on the sign. In r²SCAN, PBEsol and RPBE it lowers the work of separation of the boundary. They span 0.33 eV, or 8% of the largest."}, "with_the_guest_left_where_that_cut_finds_it": {"form": "added, 0.5 Å beyond the outermost plane of a face", "r²SCAN": {"guest_to_neighbours_A": {"Si": [1.63]}, "largest_move_of_the_host_A": 0.24, "guest_Bader_charge_e": -0.9, "change_in_work_function_eV": 0.13, "segregation_energy_eV": -4.45}, "change_in_work_of_separation_eV_per_guest": {"r²SCAN": -3.59, "PBEsol": -3.62, "RPBE": -3.5}, "at_this_coverage": {"r²SCAN": {"J_m2": -0.85, "percent_of_the_clean_work": -26.1}}, "agreement": "The methods agree on the sign. In r²SCAN, PBEsol and RPBE it lowers the work of this parting, which isn't the easiest. They span 0.12 eV, or 3% of the largest."}, "notes_on_the_results": {"doubts": ["A form that counts on the faces moves three or more of the host's atoms by over 0.6 Å in this narrow cell, so its energy may depend on the coverage. ", "Relaxed again without the guest, the host of the form that the cut leaves ends in another form, 0.30 eV below the clean parted cell in r²SCAN. The guest's energies there count from that host. If it takes that form only once the guest has gone, they're too high by as much.", "So its faces are metastable, and the value of a guest that disturbs them is unsure by up to about 0.3 eV."]}}, "structure": {"about": "The lowest form at the boundary, relaxed in r²SCAN, in Å, from the guest outwards. The boundary is normal to z.", "cell": [[5.569, 6.108, 0.0], [-5.569, 6.108, 0.0], [0.0, 0.0, 25.082]], "atoms": "F 0.00 0.00 0.00; Si 0.44 1.44 -0.84; Si 1.38 -1.34 -0.36; Ni -0.36 1.85 1.82; Si -2.40 0.76 1.11; Ni -2.35 -1.46 -0.49; Si -1.53 -0.71 -2.30; Ni 2.56 0.57 -1.13; Si 1.12 0.31 2.66; Ni -0.26 -2.61 -1.27; Si 0.41 -2.16 2.27; Ni -0.96 1.47 -2.64; Ni 2.44 -1.26 1.64; Ni -1.02 -0.43 3.02; Si -1.47 -2.73 0.94; Ni 1.81 2.69 0.34; Si 1.25 0.67 -3.08; Ni -3.12 0.68 -1.22; Si 3.09 0.98 1.24; Ni 1.81 -1.56 -2.58; Ni -0.34 3.57 -1.22; Si -1.65 3.35 0.71; Ni -3.14 -1.34 1.79; Ni 1.77 -3.50 0.41; Si -2.53 2.82 -1.64; Ni -0.23 -0.72 -4.10; Ni 1.84 2.47 2.99; Si -1.62 1.81 3.65; Si -2.49 -3.34 -1.67; Si 0.31 4.02 2.12; Si 4.02 -0.83 -2.07; Si 0.28 -2.99 -3.49; Si -4.47 -1.08 -0.24; Ni 4.57 -0.54 0.33; Si 0.32 3.15 -3.49; Ni -0.29 -4.43 1.71; Ni -3.78 -1.56 -2.57; Si 0.23 -4.85 -0.62; Si 0.28 -0.33 4.96; Si -2.50 -1.90 3.95; Ni 1.81 -3.66 3.09; Si -4.40 0.28 2.67; Ni -0.28 -2.57 4.50; Ni 2.48 0.41 4.54; Si -1.57 0.98 -4.88; Ni 2.51 2.39 -3.94; Si 3.03 -1.87 3.92; Si -2.49 -1.47 -4.49; Si -4.38 0.69 -3.09; Ni -0.97 -4.71 -2.60; Ni 4.54 -0.42 3.03; Ni -3.08 2.38 -3.93; Ni -3.10 0.39 4.57; Si 3.09 -1.46 -4.48; Ni -0.30 3.52 4.40; Ni 1.83 0.25 -5.38; Si -1.56 -4.28 3.63; Si 1.21 2.14 5.32; Ni -0.98 1.37 5.86; Ni -0.97 -2.88 -5.42; Ni -0.97 3.23 -5.39; Si 4.01 0.98 -4.87; Ni 1.81 -1.75 5.90; Si 0.34 -1.20 -6.32; Si 1.22 2.50 -5.83; Ni -3.75 0.25 -5.38; Ni -0.29 5.39 -4.01; Si 1.21 -3.99 5.37; Ni -0.28 1.06 -6.76; Si 1.22 -3.61 -5.83; Si -1.59 -2.48 6.37; Ni -3.77 -1.75 5.88; Si -2.50 -0.04 6.78; Ni -0.30 -0.77 7.21; Ni 2.51 -1.93 -6.72; Si 3.07 -0.04 6.77; Si -1.58 3.63 6.33; Si 0.25 5.75 4.96; Ni -0.98 -4.74 5.86; Ni -3.07 -1.92 -6.73; Si -2.47 0.29 -7.30; Si 0.29 1.50 7.75; Si 3.11 0.30 -7.30; Si 0.32 4.92 -6.28; Ni 2.48 2.22 7.27; Ni -3.08 2.22 7.28; Si -1.53 2.76 -7.64; Ni -0.98 -1.13 -8.19; Ni -0.28 -5.05 -6.76; Si -1.54 -3.34 -7.65; Ni 1.82 2.02 -8.05; Si 1.22 -2.17 8.14; Ni 1.81 0.10 8.67; Si 1.26 -1.81 -8.68; Ni -0.30 5.34 7.21; Si 0.33 0.57 -8.97; Si 0.29 -4.61 7.76; Si 1.22 3.94 8.13; Ni -0.97 -2.88 8.64; Ni 1.83 -4.09 -8.05; Ni -0.97 3.23 8.62; Si -1.56 -0.62 9.12; Ni -3.76 0.11 8.68; Ni -0.98 4.98 -8.18; Si 1.26 4.30 -8.68; Ni 2.49 -0.07 -9.60; Si 4.01 -0.62 9.12; Ni -0.24 2.83 -9.57; Si -2.47 1.81 9.56; Ni -0.29 1.09 10.00; Ni -3.08 -0.07 -9.60; Ni -0.24 -3.28 -9.57; Si 3.09 1.80 9.56; Si -2.39 2.11 -9.93; Ni 2.50 -2.04 10.03; Si 0.33 -5.54 -8.97; Si 3.18 2.11 -9.93; Ni -3.07 -2.05 10.03; Si -1.59 -1.59 -10.49; Si 0.31 -2.80 10.57; Ni -0.94 0.63 -10.89; Si 1.25 -0.32 10.92; Si 0.30 3.31 10.56; Ni -0.29 -5.02 10.01; Ni 1.85 -2.42 -10.91; Si 3.98 -1.59 -10.49; Ni -0.96 -1.06 11.33; Si 1.20 1.46 -11.31; Ni 1.85 3.68 -10.91; Si -4.32 -0.32 10.92; Ni 1.81 1.91 11.46; Ni 4.63 0.63 -10.89; Si 0.40 -0.95 -11.87; Si -1.52 1.23 11.96; Ni -3.76 1.91 11.47; Si 1.20 -4.64 -11.31; Ni -0.96 5.05 11.33; Ni 2.55 -0.23 -12.24; Ni -0.30 2.98 -12.21; Ni -0.30 -3.12 -12.21; Ni -3.02 -0.23 -12.24; Si 4.04 1.23 11.96; Si -2.46 -2.49 12.25; Si 3.11 -2.49 12.25; Si 0.40 5.16 -11.87"}, "run_times": ["relaxations with the learned potential PET-MAD, which propose the guest's sites, 4 runs (96 to 144 atoms): 164 to 540 s each on 16 vCPUs (AMD EPYC, Intel Xeon).", "r²SCAN relaxation, 25 runs (96 to 145 atoms): 163 to 468 s each on 8 vCPUs (AMD EPYC, Intel Xeon).", "r²SCAN single point, with a search for lower electronic states, in the DFT code, 3 runs (96 to 97 atoms): 541 to 1,703 s each on 8 vCPUs (AMD EPYC, Intel Xeon).", "PBEsol stresses of the perfect crystal, for its lattice, in the DFT code (8 atoms): 54 s on 16 vCPUs (AMD EPYC).", "PBEsol single point, with a search for lower electronic states, in the DFT code, 2 runs (96 to 97 atoms): 291 to 304 s each on 8 vCPUs (AMD EPYC).", "RPBE stresses of the perfect crystal, for its lattice, in the DFT code (8 atoms): 49 s on 16 vCPUs (AMD EPYC).", "RPBE single point, with a search for lower electronic states, in the DFT code, 2 runs (96 to 97 atoms): 344 to 359 s each on 8 vCPUs (AMD EPYC).", "r²SCAN single point, with a search for lower electronic states, in the DFT code, 5 runs (144 to 145 atoms): 42 to 72 s each on one H200.", "r²SCAN single point, with a search for lower electronic states, in the DFT code, 6 runs (145 atoms): 43 to 71 s each on one H100.", "PBEsol single point, with a search for lower electronic states, in the DFT code, 4 runs (144 to 145 atoms): 25 to 38 s each on one H200.", "RPBE single point, with a search for lower electronic states, in the DFT code, 5 runs (144 to 145 atoms): 22 to 38 s each on one H200.", "r²SCAN relaxation, 5 runs (144 to 145 atoms): 14 to 19 s each on one H200.", "r²SCAN relaxation, 7 runs (144 to 145 atoms): 14 to 40 s each on one H100.", "PBEsol single point, with a search for lower electronic states, in the DFT code, 2 runs (145 atoms): 39 to 43 s each on one H100.", "RPBE single point, with a search for lower electronic states, in the DFT code (145 atoms): 38 s on one H100."]}